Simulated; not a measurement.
{"formula": "Ba3Pd2Sb4", "space_group": "C2/m", "property": "relaxed structure and formation energy", "method": {"name": "r²SCAN+rVV10", "program": "dft"}, "notes": ["A learned potential took the relaxation's first steps, and DFT finished it. No distortion of lower symmetry was looked for, except any that an order of spins or orbitals brings, so the crystal may be unstable against one.", "The values with spin–orbit coupling rest on a further run, with no atom moved. All the others leave it out.", "The hull is built from a list of measured and predicted phases of these elements, in the same method. Most of those were relaxed by a learned potential and then loosely by DFT, which in a few left the potential's cell as it was.", "In our tests the cohesive energies of 22 transition metals missed by 0.4 eV per atom on average, and a compound carries its elements' errors in proportion.", "The states at the Fermi level are averaged over about 0.1 eV.", "A label such as Ba1 counts that element's sites, in the structure's order.", "The formation energy is relative to bcc Ba, fcc Pd (ferromagnetic in r²SCAN+rVV10, unlike the real metal; the moments lower that metal by about 10 meV per Pd atom) and rhombohedral Sb.", "Our list of phases has no other structure of this formula, so none was compared."], "values": {"formation_energy_eV_per_atom": -1.019, "energy_above_hull_meV_per_atom": 14, "cohesive_energy_eV_per_atom": 3.99, "band_gap_eV": 0.0, "states_at_fermi_level_per_eV_per_atom": 0.38, "unenhanced_sommerfeld_coefficient_mJ_per_K2_per_mol_of_atoms": 0.89, "density_g_per_cm3": 6.57, "volume_Å3_per_atom": 31.22, "magnetic_order": "none", "formation_energy_with_spin_orbit_eV_per_atom": -1.019, "band_gap_with_spin_orbit_eV": 0.0, "states_at_fermi_level_with_spin_orbit_per_eV_per_atom": 0.36, "dimensions_of_bonding": 3, "is_polar": false, "nearest_neighbours_Å": {"Pd–Sb": 2.59, "Ba–Pd": 3.44, "Ba–Sb": 3.53}, "neighbours": {"Ba1": "8 Sb (2 at 3.53, 4 at 3.63 and 2 at 3.74 Å) and 4 Pd at 3.72 Å", "Ba2": "4 Pd (1 at 3.44, 1 at 3.47 and 2 at 3.80 Å) and 8 Sb at 3.57 to 3.79 Å", "Pd": "3 Sb (1 at 2.59 and 2 at 2.64 Å) and 6 Ba at 3.44 to 3.80 Å", "Sb1": "2 Pd at 2.64 Å (132° apart), 1 Sb at 2.93 Å and 6 Ba at 3.53 to 3.69 Å", "Sb2": "1 Pd at 2.59 Å, 2 Sb at 2.94 Å and 6 Ba at 3.63 to 3.79 Å"}, "lowest_mixture_of_other_formulas": [{"formula": "BaPd2Sb2", "space_group": "P4/nmm", "share_of_atoms": 0.37, "formation_energy_eV_per_atom": -0.873, "structure_is_from": "the Materials Project"}, {"formula": "Ba5Sb4", "space_group": "Cmce", "share_of_atoms": 0.333, "formation_energy_eV_per_atom": -1.316, "structure_is_from": "the Materials Project"}, {"formula": "BaPdSb2", "space_group": "Cmcm", "share_of_atoms": 0.296, "formation_energy_eV_per_atom": -0.915, "structure_is_from": "the Materials Project"}], "energy_above_that_mixture_meV_per_atom": 14}, "structure": {"cell": {"a": 12.624, "b": 4.815, "c": 9.329, "beta": 97.74}, "sites": [["Ba", "2a", 0, 0, 0], ["Ba", "4i", 0.3413, 0, 0.3382], ["Pd", "4i", 0.3938, 0, 0.7126], ["Sb", "4i", 0.0645, 0, 0.3805], ["Sb", "4i", 0.2843, 0, 0.9288]], "relaxed_in": "r²SCAN+rVV10", "before_relaxation": {"source": "a calculated one from the Alexandria database", "space_group": "C2/m", "cell": {"a": 12.769, "b": 4.877, "c": 9.445, "beta": 97.41}, "sites": [["Ba", "2a", 0, 0, 0], ["Ba", "4i", 0.3414, 0, 0.3383], ["Pd", "4i", 0.3924, 0, 0.7113], ["Sb", "4i", 0.0629, 0, 0.3781], ["Sb", "4i", 0.2834, 0, 0.929]]}}, "notes_on_the_results": {"notes": ["The relaxed crystal is itself among the listed phases, one from Alexandria.", "No lower state came from starting with parallel or opposed spins."], "on_the_method": {"known_error": "On compounds with a large volume per atom in our tests, it missed measured formation enthalpies by 0.06 eV per atom and volumes by 1.7% on average. Its competing phases and elements may have used any of our builds. Put on one zero, their energies agreed within 0.13 meV per atom in nine of ten, but about one magnetic run in fifty ended in another state."}}, "run_times": {"relaxation_and_ground_state": ["The learned potential PET-MAD, first guess at the structure, which DFT may not use (9 atoms): 21 s on 4 vCPUs (AMD EPYC).", "r²SCAN+rVV10 single point, 3 runs (9 atoms): from 13 s (144 k-points, light settings) to 15 s (30 k-points, spin-polarised) on 4 vCPUs (AMD EPYC), summing to 42 s.", "r²SCAN+rVV10 single point, 9 runs: from 7 s (9 atoms, 162 k-points, light settings) to 22 s (18 atoms, 72 k-points, spin-polarised, light settings) on 16 vCPUs (AMD EPYC), summing to 2.1 min.", "r²SCAN+rVV10 relaxation (9 atoms, 162 k-points, 6 steps): 21 s on 16 vCPUs (AMD EPYC).", "r²SCAN+rVV10 single point with band energies (9 atoms, 192 k-points, bands at 234 k-points): 18 s on 16 vCPUs (AMD EPYC).", "r²SCAN+rVV10 single point with density of states (9 atoms, 72 k-points, 576-point k-mesh for the density of states): 13 s on 16 vCPUs (AMD EPYC).", "r²SCAN+rVV10+SOC single point with density of states (9 atoms, 72 k-points, 576-point k-mesh for the density of states): 45 s on 16 vCPUs (AMD EPYC).", "Together these used 63 vCPU-minutes."]}}